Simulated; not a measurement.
{"formula": "NaZnSb", "space_group": "P4/nmm", "property": "plasma frequency and Fermi velocity", "method": {"name": "r²SCAN", "program": "The DFT code and BoltzTraP2 26.3.1", "known_error": "In our tests on 28 metals, its plasma frequencies missed the measured ones by 13% in the median and were mostly too high, most of all in the magnets Fe and FeSn, at 1.7 and 2.6 times the measured."}, "notes": ["BoltzTraP2 interpolated the bands from 16200 irreducible k-points. The sums over the Fermi surface are at 300 K, without spin–orbit coupling. The plasma frequency is Drude's, unscreened. All electrons are taken to have one mean free path λ, which isn't calculated. Correlations that make electrons heavier are left out.", "The remaining notes are on the crystal's structure and ground state.", "A real form can lie above another if it is made at high pressure or temperature. DFT can also misrank two forms, as r²SCAN puts rutile above anatase, and hcp Co above bcc."], "caution": "Some of these results are doubtful; see the notes after them.", "structure": {"origin_choice": 2, "cell": {"a": 4.42, "c": 7.443}, "sites": [["Na", "2c", 0.25, 0.25, 0.3434], ["Zn", "2a", 0.75, 0.25, 0], ["Sb", "2c", 0.25, 0.25, 0.7778]], "relaxed_in": "r²SCAN", "starting_structure": "a measured one from the Crystallography Open Database"}, "values": {"plasma_frequency_eV": 1.23, "rms_fermi_velocity_1e5_m_per_s": 3.98, "resistivity_times_mean_free_path_1e-16_ohm_m2": 150, "lowest_plasma_frequency_eV": 0.38, "highest_plasma_frequency_eV": 1.48, "resistivity_times_mean_free_path_along_best_axis_1e-16_ohm_m2": 108, "resistivity_times_mean_free_path_along_worst_axis_1e-16_ohm_m2": 649}, "ground_state": {"method": "r²SCAN", "program": "dft", "energy_above_hull_meV_per_atom": 9, "magnetic_order": "none"}, "notes_on_the_results": {"notes": ["The plasma frequency is 1.48 eV in the ab plane and 0.38 along c, with a root mean square of 1.23. On their own k-mesh, these sums have 0.088 states per eV and atom at the Fermi level.", "The resistivity times λ is 108 × 10⁻¹⁶ Ω m² in the ab plane and 649 along c, with a harmonic mean of 150.", "In this method it has few carriers, whose number rests on a slight overlap of the bands, so these figures are only rough.", "The remaining notes are on the crystal's structure and ground state.", "The crystal lies 9 meV per atom above another structure of this formula, one built by analogy with a form of NaCdSb, in space group Pnma."]}, "run_times": {"this_property": ["r²SCAN single point with band energies, 2 runs (6 atoms, 294 k-points): 13 s (bands at 65 k-points) and 21 s (bands at 147 k-points) on 4 vCPUs (AMD EPYC).", "r²SCAN single point with band energies, 15 runs (6 atoms, 294 k-points): from 7 s (bands at 320 k-points) to 42 s (bands at 4,050 k-points) on 16 vCPUs (AMD EPYC), summing to 4.7 min.", "BoltzTraP2, band interpolation and Boltzmann transport, 5 runs (6 atoms, 4 bands): from 3 s (65 irreducible k-points) to 32 s (2,160 irreducible k-points) on 4 vCPUs (AMD EPYC), summing to 54 s.", "BoltzTraP2, band interpolation and Boltzmann transport, 2 runs (6 atoms, 4 bands): 3.2 min (6,006 irreducible k-points) and 26 min (16,200 irreducible k-points) on 32 vCPUs.", "Together these used 17 vCPU-hours."]}}